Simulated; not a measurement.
{"formula": "Ba2LaCo2TaO8", "space_group": "P4/mmm", "property": "magnetic ground state among collinear orders", "method": {"name": "r²SCAN", "program": "dft", "known_error": "On insulators without a U in our tests, it told rightly whether a magnet has a net moment or is an antiferromagnet in 124 of 135, missed measured ordered moments by 0.4 μB on average, and gave an order to 9 of 22 that really have none."}, "notes": ["The moments are spins alone, and a site's is that within a sphere whose radius is about 0.4 of its atom's shortest bond.", "A label such as O2 counts that element's sites, in the structure's order.", "The values with spin–orbit coupling rest on a further run, with no atom moved and the spins started along c. All the others leave it out.", "r²SCAN puts the magnetic metals Cr, Fe and Co too low in energy beside many of their compounds, so this crystal's energy above the hull may be too high."], "caution": "Some of these results are doubtful; see the notes after them.", "values": {"magnetic_order": "antiferromagnetic", "kind_of_order_is_decided_in_this_method": true, "net_moment_μB_per_formula_unit": 0.0, "site_moments_μB": {"Co": [2.36, -2.36], "O2": [0.04, -0.04]}, "with_spin_orbit": {"sizes_of_spin_moments_μB": {"Co": 2.36}}, "without_it_on_the_same_k_points": {"sizes_of_spin_moments_μB": {"Co": 2.36}}, "list_of_orders": [{"order": "the ground state's order (spins opposed in all of the Co–Co pairs at 3.67 Å, all at 4.01 Å and all at 8.17 Å)", "energy_meV_per_magnetic_atom": -79}, {"order": "spins opposed in all of the Co–Co pairs at 3.67 Å, all at 4.01 Å and none at 8.17 Å", "energy_meV_per_magnetic_atom": -77}, {"order": "spins opposed in all of the Co–Co pairs at 3.67 Å, half at 4.01 Å and all at 8.17 Å", "energy_meV_per_magnetic_atom": -51}, {"order": "spins opposed in all of the Co–Co pairs at 3.67 Å, half at 4.01 Å and none at 8.17 Å", "energy_meV_per_magnetic_atom": -49}, {"order": "parallel spins", "energy_meV_per_magnetic_atom": 0}]}, "structure": {"cell": {"a": 4.017, "c": 11.796}, "sites": [["Ba", "2g", 0, 0, 0.3057], ["La", "1a", 0, 0, 0], ["Co", "2h", 0.5, 0.5, 0.1531], ["Ta", "1d", 0.5, 0.5, 0.5], ["O", "2e", 0, 0.5, 0.5], ["O", "2h", 0.5, 0.5, 0.3343], ["O", "4i", 0, 0.5, 0.1322]], "relaxed_in": "r²SCAN", "starting_structure": "a calculated one from the Open Quantum Materials Database"}, "ground_state": {"method": "r²SCAN", "program": "dft", "energy_above_hull_meV_per_atom": 28}, "notes_on_the_results": {"notes": ["Spin–orbit coupling's changes are from two runs, with it and without it. The run with it is a repeat by direct minimisation, since a first one ended in another state. The run without it has the ground state's energy to within 3 meV per atom, and no repeat with it ended clearly lower, though a few starts can't rule out a lower state.", "By their coarse meshes of k-points, the list's energies can be several meV off.", "Spins are opposed in all of the Co–Co pairs at 3.61 Å and in all at 4.02 Å. The spins form (112) layers 1.0 to 1.6 Å apart, two up and two down. The pairs that O bridges at over 140° are Co–O–Co at 4.02 Å (166°), all opposed.", "This is the lowest state found from 13 collinear starts. The list's distances and energies, per Co, are from rougher runs with fewer k-points, on the structure relaxed from parallel spins. With the two compared states relaxed and with the full k-points, this state lies 85 meV per Co below parallel spins. The list leaves out further states, from −35 up.", "Without a U, the gap in r²SCAN of a compound with moments on an open d shell can be several times too narrow."]}}